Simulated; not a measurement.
{"formula": "WTe2", "space_group": "Pmn2_1", "property": "a first look at the phonon spectrum and its stability", "method": {"name": "harmonic phonons in a learned potential, starting from the crystal as relaxed in r²SCAN+rVV10", "program": "the learned potential PET-MAD", "settings": {"potential": "PET-MAD"}, "run_in": "PET-MAD", "by_quantity": ["highest phonon at Γ without LO–TO splitting: PET-MAD, harmonic, on a structure that the potential relaxed and DFT didn't"], "in_general": "The potential, and not DFT, relaxes the crystal. Force constants come from moving each atom in a supercell. A potential has no electric fields or spins, so the LO–TO splitting is missing. In PET-MAD, 14 of 217 non-magnetic crystals known at room temperature have imaginary modes, and nine in ten of the stable ones' entropies lie within 8% of measured ones (CRC Handbook; Robie and Hemingway, 1995). The potential gives the forces, and no DFT is run. Our own scripts relax the crystal, and find the force constants and frequencies at the calculated wavevectors. phonopy interpolates, and the scripts sum over its modes.", "caveats": ["PET-MAD learned no dispersion forces, so the low modes that move whole layers, chains or molecules are unsure.", "Dispersion: every mode's frequency in cm⁻¹ along three lines from Γ, in the reciprocal axes of the conventional cell, up to the wave that doubles the primitive cell. A point with * is interpolated. A mode with * that lies below the lowest calculated one may be the interpolation's own error."]}, "notes": ["Dispersion: every mode's frequency in cm⁻¹ along three lines from Γ, in the reciprocal axes of the conventional cell, up to the wave that doubles the primitive cell. A point with * is interpolated. A mode with * that lies below the lowest calculated one may be the interpolation's own error."], "caution": "Some of these results are doubtful; see the notes after them.", "structure": {"cell": {"a": 3.5, "b": 6.278, "c": 14.383}, "sites": [["W", "2a", 0, 0.0565, 0], ["W", "2a", 0, 0.5882, 0.4853], ["Te", "2a", 0, 0.1921, 0.3914], ["Te", "2a", 0, 0.3144, 0.8481], ["Te", "2a", 0, 0.6603, 0.0938], ["Te", "2a", 0, 0.8453, 0.6371]], "relaxed_in": "r²SCAN+rVV10", "starting_structure": "a calculated one from the Materials Project"}, "values": {"has_no_imaginary_phonon_by_a_learned_potential": false, "lowest_optical_phonon_at_Γ_(negative_if_imaginary)_by_a_learned_potential_in_cm⁻¹": -5, "highest_phonon_at_Γ_without_the_LO_shift_by_a_learned_potential_in_cm⁻¹": 231, "lowest_phonon_among_the_waves_that_double_the_cell_(negative_if_imaginary)_by_a_learned_potential_in_cm⁻¹": -16, "most_imaginary_phonon_(negative_or_0_if_there_is_none)_by_a_learned_potential_in_cm⁻¹": -16, "top_of_the_phonon_spectrum_by_a_learned_potential_in_cm⁻¹": 231, "mean_phonon_frequency_by_a_learned_potential_in_cm⁻¹": null, "ratio_of_the_lowest_phonon_gap's_upper_edge_to_its_lower_(1_if_there_is_no_gap)_by_a_learned_potential": null, "zero-point_energy_by_a_learned_potential_in_meV_per_atom": null, "vibrational_entropy_at_298_K_by_a_learned_potential_in_J/(K·mol_of_atoms)": null, "harmonic_heat_capacity_at_298_K_by_a_learned_potential_in_J/(K·mol_of_atoms)": null}, "notes_on_the_results": {"notes": ["Harmonic phonons in the learned potential PET-MAD, which learned r²SCAN, from moving each atom in a supercell at least 13 Å across. The potential itself relaxed the crystal, to 27.92 Å³ per atom (with c 5% longer than in r²SCAN+rVV10), and every value here is for that structure, which DFT didn't relax. PET-MAD learned no dispersion forces, so the low modes that move whole layers, chains or molecules are unsure.", "Structure as PET-MAD, and not DFT, relaxed it: {\"group\": \"Pmn2_1\", \"cell\": {\"a\": 3.475, \"b\": 6.365, \"c\": 15.147}, \"sites\": [[\"W\", \"2a\", 0, 0.0563, 0], [\"W\", \"2a\", 0, 0.5885, 0.4868], [\"Te\", \"2a\", 0, 0.1925, 0.3965], [\"Te\", \"2a\", 0, 0.3114, 0.856], [\"Te\", \"2a\", 0, 0.6603, 0.0906], [\"Te\", \"2a\", 0, 0.8437, 0.631]]} Neighbours: W1 has 6 Te at 2.71 to 2.87 Å and 4 W (2 at 2.86 and 2 at 3.48 Å) [WTe₆ octahedron, angles 76 to 117°]. W2 has 6 Te at 2.71 to 2.87 Å and 4 W (2 at 2.86 and 2 at 3.48 Å) [WTe₆ octahedron, angles 76 to 117°]. Te1 has 3 W (2 at 2.83 and 1 at 2.87 Å). Te2 has 3 W (2 at 2.71 and 1 at 2.72 Å). Te3 has 3 W (2 at 2.83 and 1 at 2.87 Å). Te4 has 3 W (2 at 2.71 and 1 at 2.72 Å).", "Stability: there are imaginary modes at 6 of the 10 wavevectors that were calculated. The lowest mode is 16i cm⁻¹ at q = (1/2, 1/2, 0). It has 65% of its kinetic energy on W and 35% on Te. W moves furthest. So in this potential the crystal would distort at 0 K. A potential can invent such a mode, and only DFT can settle it. Here q is in the reciprocal axes of the conventional cell.", "At Γ the optical modes are at 5i, 12, 20, 75, 75, 77, 77, 92, 92, 103, 104, 106, 108, 116, 120, 124, 124, 129, 130, 140, 142, 144, 145, 150, 150, 166, 166, 189, 189, 200, 201, 228 and 231 cm⁻¹. No mode elsewhere is higher.", "On the zone's boundary, where a wave doubles the cell, the lowest mode at each point is 16i cm⁻¹ at q = (1/2, 1/2, 0), 16i cm⁻¹ at q = (1/2, 1/2, 1/2), 14i cm⁻¹ at q = (1/2, 0, 0), 14i cm⁻¹ at q = (1/2, 0, 1/2), 3i cm⁻¹ at q = (0, 0, 1/2), 38 cm⁻¹ at q = (0, 1/2, 0) and 39 cm⁻¹ at q = (0, 1/2, 1/2).", "The following don't count as values, since they need every mode to be real. With every imaginary mode, which is 1.2% of all, taken as a real one of the same size, the sums over the zone give a mean frequency of 122 cm⁻¹, a zero-point energy of 22.7 meV per atom, and at 298 K an entropy of 42.0 and a heat capacity of 24.1 J/(K·mol of atoms).", "Along (ζ, 0, 0), ζ = 0: 5i, 0 (×3), 12, 20, 75, 75, 77, 77, 92, 92, 103, 104, 106, 108, 116, 120, 124, 124, 129, 130, 140, 142, 144, 145, 150, 150, 166, 166, 189, 189, 200, 201, 228, 231; ζ = 1/4*: 35, 36, 42, 45, 54, 54, 79, 81, 81, 81, 105, 106, 113, 113, 114, 116, 117, 117, 126, 127, 132, 133, 133, 134, 156, 157, 158, 158, 164, 164, 188, 188, 194, 194, 219, 220; ζ = 11/24*: 21i, 19i, 21, 22, 71, 72, 80, 80, 96, 96, 106, 106, 107, 108, 108, 108, 133 (×2), 134, 134, 140, 140, 140, 141, 155, 155, 157, 157, 173, 174, 177, 177, 201, 201, 205, 205; ζ = 1/2: 14i (×2), 12i (×2), 76 (×2), 77 (×2), 102 (×2), 102 (×2), 107 (×2), 108 (×2), 133 (×2), 134 (×2), 140 (×2), 141 (×2), 155 (×2), 157 (×2), 175 (×2), 175 (×2), 203 (×2), 203 (×2).", "Along (0, ζ, 0), ζ = 0: as above; ζ = 1/4*: 11, 22, 27, 29, 48, 49, 69, 70, 72, 72, 93, 93, 102, 102, 107, 108, 109, 111, 121, 122, 130, 131, 144, 144, 146, 147, 148, 148, 160, 160, 192, 192, 201, 202, 227, 229; ζ = 1/2: 38, 39, 45, 46, 53 (×2), 55, 56, 85 (×2), 94, 95, 95, 95, 100, 100, 112, 112, 115, 116, 132, 132, 143, 143, 147, 147, 148, 148, 156, 156, 194, 194, 203, 203, 226, 226.", "Along (0, 0, ζ), ζ = 0: as above; ζ = 1/4*: 4i, 2i, 4, 8, 11, 18, 75, 75, 77, 77, 92 (×2), 103, 104, 106, 108, 116, 119, 124, 124, 129, 130, 140, 142, 144, 145, 150, 150, 166, 166, 189, 189, 201, 201, 229, 231; ζ = 1/2: 3i (×2), 8 (×2), 14 (×2), 75 (×2), 77 (×2), 92 (×2), 104 (×2), 107 (×2), 118 (×2), 124 (×2), 130 (×2), 141 (×2), 144 (×2), 150 (×2), 166 (×2), 189 (×2), 201 (×2), 230 (×2)."], "on_the_method": {"caveats": ["Stability: there are imaginary modes at 6 of the 10 wavevectors that were calculated.", "The following don't count as values, since they need every mode to be real. With every imaginary mode, which is 1.2% of all, taken as a real one of the same size, the sums over the zone give a mean frequency of 122 cm⁻¹, a zero-point energy of 22.7 meV per atom, and at 298 K an entropy of 42.0 and a heat capacity of 24.1 J/(K·mol of atoms)."]}}, "run_times": {"this_calculation": ["The learned potential PET-MAD, relaxation, and finite-displacement phonons in a supercell (192 atoms, 72 displacements): 61 s on 4 vCPUs (AMD EPYC).", "phonopy, phonon spectrum and thermal properties from given force constants (12 atoms): 2 s on 4 vCPUs (AMD EPYC).", "phonopy, phonon dispersion from given force constants (12 atoms): 2 s on 4 vCPUs (AMD EPYC).", "Together these used 4.3 vCPU-minutes."]}}